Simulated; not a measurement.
{"formula": "AgBiPdF6", "space_group": "P4_2nm", "property": "electric field gradients and quadrupole couplings", "method": {"name": "r²SCAN", "program": "dft", "known_error": "In our tests on 74 crystals, none a known magnet or with a U, 83 quadrupole couplings lay typically 10% from the measured ones, but small ones can be far off, and in four salts with nearly degenerate d orbitals Fe's Mössbauer splittings were mostly 1.6 to 3 times too large."}, "notes": ["The gradients are for atoms at rest. Vzz is the tensor's principal value of largest size. A coupling is the size of eQVzz/h, for the isotope's tabulated quadrupole moment Q (Stone, IAEA, INDC(NDS)-0833, 2021, and for Bi arXiv:2503.19488). A site's number counts its element's sites in the structure's order. The gradients are calculated with harder PAW data than usual, which can change the gradients at elements other than Bi by about a tenth.", "Spin–orbit coupling is left out, which can move the gradients at and beside Bi. In our tests it moved some heavy elements' by next to nothing, and Bi's in Bi₂Se₃ by over half.", "The gradients are those of the magnetic state, whose order, uneven filling of the orbitals or slight distortion can give a site a gradient or an asymmetry that the structure's symmetry forbids. Where it makes a site's atoms differ, the largest is given. An NQR line leaves out the hyperfine field of that order, which would split it.", "The remaining notes are on the crystal's structure and ground state.", "With spin–orbit coupling a gap in r²SCAN is usually too narrow, so it needn't be nearer the real one than the gap without.", "r²SCAN can choose the wrong magnetic order, or give one to a crystal that really has none."], "caution": "Some of these results are doubtful; see the notes after them.", "values": {"sites": {"Ag": {"Vzz_1e21_V_per_m2": 4.25, "asymmetry": 0.79}, "Bi": {"Vzz_1e21_V_per_m2": 8.65, "asymmetry": 0.97, "Vzz_axis": "at right angles to c", "isotope": "209Bi", "quadrupole_coupling_size_MHz": 88.2, "highest_NQR_line_MHz": 13.5}, "Pd": {"Vzz_1e21_V_per_m2": null}, "F1": {"Vzz_1e21_V_per_m2": -7.27, "asymmetry": 0.65}, "F2": {"Vzz_1e21_V_per_m2": 7.95, "asymmetry": 0.75}, "F3": {"Vzz_1e21_V_per_m2": 8.59, "asymmetry": 0.83}}}, "structure": {"cell": {"a": 5.253, "c": 10.773}, "sites": [["Ag", "2a", 0, 0, 0], ["Bi", "2a", 0, 0, 0.332], ["Pd", "2a", 0, 0, 0.666], ["F", "4c", 0.1822, 0.1822, 0.5055], ["F", "4c", 0.1962, 0.1962, 0.817], ["F", "4c", 0.207, 0.207, 0.1793]], "relaxed_in": "r²SCAN", "starting_structure": "a calculated one from the Alexandria database"}, "ground_state": {"method": "r²SCAN", "program": "dft", "energy_above_hull_meV_per_atom": 78, "magnetic_order": "antiferromagnetic"}, "notes_on_the_results": {"notes": ["In 10²¹ V/m², Vzz comes out as −1.5 (asymmetry 0.18) at Pd. That isn't given as a value, since it's what is left of large parts that cancel, on which our codes have disagreed.", "By Löwdin's projections, Bi's p orbital along the axis of Vzz holds 0.40 electrons, and the two across it 0.42 each on average. These counts move charge from anions to cations, so they compare only between sites with like neighbours, and to about 0.03 electron. In our tests an imbalance of under 0.2 electron followed the gradient poorly.", "Where the asymmetry is near 1, Vzz's sign and axis say little.", "The remaining notes are on the crystal's structure and ground state.", "The ground state's band edges weren't searched for again with spin–orbit coupling, so its gap with that may be too wide.", "Without a U, the gap in r²SCAN of a compound with moments on an open d shell can be several times too narrow."]}, "run_times": {"this_property": ["r²SCAN single point with electric field gradients (36 atoms, 64 k-points, spin-polarised, 800 eV cutoff): 78 s on 16 vCPUs (AMD EPYC).", "r²SCAN single point (36 atoms, 64 k-points, spin-polarised): 48 s on 16 vCPUs (AMD EPYC).", "Together these used 34 vCPU-minutes."]}}